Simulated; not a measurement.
{"formula": "Be2AmSi2O7", "space_group": "Pmn2_1", "property": "effective masses", "method": {"name": "r²SCAN without spin–orbit coupling or phonons, as the bare bands' conductivity masses, averaged over each edge's carriers at 300 K", "program": "The DFT code and BoltzTraP2 26.3.1"}, "notes": ["A carrier's mass is the harmonic mean over directions.", "The distance to the next band is the least at one k-point, among the states within 0.1 eV of the edge.", "A density-of-states mass is that of one band with both spins which would hold as many carriers.", "The moments are held in their order, which a real crystal may have lost at 300 K. Another order, even of nearly the same energy, can halve or double a heavy mass.", "Values are capped at 50 mₑ. A heavier mass is only rough, and the interpolation's noise can make it far too light.", "In reality an actinide's 5f bands are much changed by spin–orbit coupling and by correlation, which are left out, so the figures for any edge that is made of them are only a rough guide.", "The remaining notes are on the crystal's structure and ground state.", "Nearly all the compounds of Am from which the hull is built are copies of like elements' compounds, so a missing competing phase is likelier than usual.", "A partly filled 5f shell has several states in r²SCAN, and a calculation can end in one that is up to 0.1 eV per atom above the lowest, with another gap and another ranking of the magnetic orders. In our tests against measurement, r²SCAN bound trivalent americium too weakly, by about 0.8 eV for each Am atom, and tetravalent by 0.4. So it can make americium divalent where it really isn't.", "The ground state's moments on americium are the spins alone, without the orbital moments that spin–orbit coupling brings. In trivalent americium, the usual kind, the orbital moment cancels the spin, so americium may really have no moment.", "r²SCAN puts the filled 5f levels of americium too high and the empty ones too low, so the real gap may be much wider than r²SCAN's, as it was by 1.5 to 2 eV in our tests of three dioxides.", "With spin–orbit coupling a gap in r²SCAN is usually too narrow, so it needn't be nearer the real one than the gap without.", "r²SCAN can choose the wrong magnetic order, or give one to a crystal that really has none."], "caution": "Some of these results are doubtful; see the notes after them.", "structure": {"cell": {"a": 11.515, "b": 4.83, "c": 4.601}, "sites": [["Be", "4b", 0.2496, 0.1681, 0], ["Am", "2a", 0, 0.8076, 0.0031], ["Si", "4b", 0.1272, 0.328, 0.5125], ["O", "2a", 0, 0.212, 0.3958], ["O", "4b", 0.1311, 0.2754, 0.8581], ["O", "4b", 0.1348, 0.6528, 0.4348], ["O", "4b", 0.2272, 0.1411, 0.3548]], "relaxed_in": "r²SCAN", "starting_structure": "a guess, made by putting other elements into another crystal's structure, with its cell estimated from like compounds, by learned potentials and a fit to DFT's volumes"}, "values": {"electron_mass_mₑ": 0.43, "electron_masses_by_direction_mₑ": {"along a": 0.42, "along b": 0.43, "along c": 0.44}, "electron_density_of_states_mass_mₑ": 0.27, "effective_density_of_conduction_states_at_300_K_per_cm3": 3.5e+18, "conduction_bottom_at": "Γ", "distance_to_the_next_conduction_band_of_its_spin_eV": 1.19, "distance_to_the_conduction_bottom_of_the_other_spin_eV": 0.5, "hole_mass_mₑ": "over 50", "hole_masses_by_direction_mₑ": {"along c": "over 50", "along b": "over 50", "along a": "over 50"}, "hole_density_of_states_mass_mₑ": 43, "effective_density_of_valence_states_at_300_K_per_cm3": 7e+21, "valence_top_at": "Γ", "distance_to_the_next_valence_band_of_its_spin_eV": 0.0, "distance_to_the_valence_top_of_the_other_spin_eV": "over 3"}, "ground_state": {"method": "r²SCAN", "program": "dft", "energy_above_hull_meV_per_atom": 12, "magnetic_order": "ferromagnetic", "kind_of_order_is_decided_in_this_method": false}, "notes_on_the_results": {"notes": ["Spin–orbit coupling, which is left out, takes much of r²SCAN's gap, so the real masses may be far from these, and even several times lighter.", "Holes, whose edge lies at Γ: 150 mₑ along c, 160 along b and 380 along a, with a harmonic mean of 190. Their density-of-states mass, that of one band with both spins which would hold as many carriers as all their valleys do, is 42.7 mₑ. Two bands of one spin meet at the edge, to within 5 meV. The other spin's edge lies about 4.52 eV lower.", "The gap of these bands, 1.28 eV, is well under HSE06's, 2.72, so their edges may be other states than the real ones, or have other shapes.", "The remaining notes are on the crystal's structure and ground state.", "The magnetic order is undecided, since the lowest states are too close to rank with confidence.", "The gap depends on the order: in r²SCAN and on the same k-points, another state, with opposed spins and no net moment, has a gap that is 0.20 eV wider."], "on_the_method": {"known_error": "We have no test on magnets or on bands as narrow as its holes', whose masses depend strongly on the functional, and whose real carriers often hop as small polarons."}}, "run_times": {"this_property": ["r²SCAN single point with band energies, 7 runs (24 atoms, 168 k-points, spin-polarised): from 24 s (bands at 1 k-point) to 3.8 min (bands at 320 k-points) on 16 vCPUs, summing to 8.3 min.", "BoltzTraP2, band interpolation and Boltzmann transport (24 atoms, 16 bands, 206 irreducible k-points): 19 s on 4 vCPUs (AMD EPYC).", "Together these used 2.2 vCPU-hours."]}}